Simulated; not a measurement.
{"material": "HfO2 with Ti on 12.5% of the cation sites, as a (001) film at 0% biaxial strain", "series": ["HfO2 with n Ti on cation sites, in a cell of 32 formula units, as a (001) film at 0% strain: the number n changes", "Fluorite oxides with 4 Ti on cation sites, in a cell of 32 formula units, as a (001) film at 0% strain: the host changes", "HfO2 with 4 X on cation sites, in a cell of 32 formula units, as a (001) film at 0% strain: the element X changes", "HfO2 with 4 Ti on cation sites, in a cell of 32 formula units, as a (001) film: the strain changes"], "method": "Plane-wave PAW DFT in our DFT code, with static nuclei, in a neutral periodic cell of 32 formula units, Hf28Ti4O64. Structures were searched with the learned potential PET-MAD, which also proposed the steps, and relaxed on r²SCAN+rVV10's forces at the k-point (¼, ¼, ¼). Values in r²SCAN, PBEsol and LDA are each relaxed again in that functional, on its own lattice, and HSE06's are single points on the r²SCAN+rVV10 structures. Energies, gaps and charges are taken on four k-points that include Γ, after a search for lower electronic states, which also tries spin in the main method, and in the others if the gap is narrow. A gap is between the last filled and the first empty level there, a defect's included. The smooth cutoff is centred at 570 eV, or 510 eV in HSE06. The film is a bulk cell with no surfaces, whose plane is held at this strain from the same composition's stress-free polar phase (positive is tensile). It can stretch and shear out of that plane. The polar phase's long axis is a, its polar and spacer layers alternate along b, and its polar axis is c. Space groups are those of the pure oxides. The starting state was tested for a plateau by relaxing its atoms further, towards 0.001 eV/Å, and then its cell if they moved, and any fall of over 0.5 meV per formula unit was kept. The reversed states and any minimum on a route weren't tested so. The cations are in one fixed quasi-random arrangement. Coordinations are Hoppe's effective ones, with their weighted bond lengths. The dopants' and vacancies' sites aren't searched again in the reversed state, so it can differ in energy. Uniform reversal is a climbing elastic band on which the rows of anions along c are held in step, as is the ions' net shift along a and b. The atoms are otherwise free. A barrier is its top over the starting state. That top wasn't tested for a second unstable direction, so a lower way may lie beside it. The polarisation is half the charge that a reversal moves along c, by Berry phases. Those phases, and the images' and the reversed state's energies, are at (¼, ¼, ¼). The steepest slope is the field along c at which the band's own path would run downhill throughout. Nothing is relaxed in a field, so it only estimates the intrinsic coercive field. Real films switch by nuclei and moving walls, at lower fields. The free path holds no atoms, and its barrier depends on the cell's size. It was searched with PET-MAD, on which its way between the saddles rests. The other methods have only the saddle that is highest in the main one.", "known_errors": ["The checks against measurements give mean differences, for r²SCAN+rVV10 unless another method is named. Our marks were set beforehand. A value's is in brackets, and changes between compositions or stresses have to be within 50% of their size, with 80% going the right way.", "The polarisation by the tetragonal route, against spontaneous ones inferred from Y-doped HfO2 films: 12% off on 3 values (mark 20%). This met our marks.", "That polarisation, against √3 times the remanent one of (111) HfO2 films with Ce, Y or Zr: 2.1 times as large on 5 values (mark 20%); the changes are 46% off; 2 of 2 go the right way. This missed our marks. A remanent value counts only the part of a film that is polar and switches.", "The steepest slope of a uniform reversal's energy against its polarisation, on the route where it's least, against the coercive fields along c of (111) HfO2 films with Ce, Y or Zr: 7.7 times as large on 5 values (mark 50%). This missed our marks. Films switch by nuclei and moving walls.", "Barriers have no measured values. Other dopants weren't checked, nor the effects of vacancies or strain.", "VASP's r²SCAN+rVV10 differs by 4% on 22 barriers (of 74 meV per formula unit on average).", "In undoped crystals, on 24 barriers (of 106 meV per formula unit on average), the differences from the RPA are 5% for r²SCAN+rVV10, 7% for r²SCAN, 5% for PBEsol, 9% for LDA and 12% for HSE06.", "The free path is searched twice, the second time harder, and the lower sound one is kept. ", "Our DFT code warns that the Berry phases' mesh is coarse, but 2×2×4 k-points changed 15 polarisations by 0.3% at most.", "Another quasi-random arrangement of the dopants changed 48 uniform barriers by 11% on average, and 37 meV per formula unit at most."], "doubts": ["Some of these results are doubtful; see the notes after them."], "starting_state": {"r²SCAN+rVV10": {"a_b_c_A": [5.212, 4.978, 5.017], "angles_deg": [90.3, 89.9, 90.0], "volume_per_cation_site_A3": 32.54, "by_element": {"Ti": {"coordination": 6.1, "bond_A": 2.02, "bader_charge_e": 2.36}, "Hf": {"coordination": 6.8, "bond_A": 2.126, "bader_charge_e": 2.73}, "O": {"coordination": 3.4, "bond_A": 2.109, "bader_charge_e": -1.34}}, "mean_anion_shifts_from_fluorite_A": {"tetragonal_along_a": 0.36, "polar_along_c": 0.279, "antipolar_along_c": 0.284}, "mean_stress_in_the_plane_GPa": 0.0}, "gap_eV": {"r²SCAN+rVV10": 3.3, "HSE06": 4.59}}, "uniform_reversal": {"by the tetragonal structure": {"motion": "The threefold oxygens go back through their fluorite sites, and the same layers end polar.", "barrier_meV_per_formula_unit": {"r²SCAN+rVV10": 63.3, "LDA": 65.5, "HSE06": 51.7}, "polarisation_uC_per_cm2": {"r²SCAN+rVV10": 54.4, "r²SCAN": 50.6, "LDA": 58.5}, "reversed_state's_energy_meV_per_formula_unit": {"r²SCAN+rVV10": 2.5, "r²SCAN": 3.6, "PBEsol": 2.2, "LDA": 1.9}, "no_field": "In r²SCAN+rVV10, r²SCAN, PBEsol and LDA the band takes another way, or is too irregular for one.", "r²SCAN+rVV10": {"band": "It began as a straight one by the undistorted tetragonal structure, since a band by way of the relaxed tetragonal minimum was higher.", "anions'_mean_travel_against_the_cations_A": 0.564, "effective_charge_of_an_anion_over_that_travel_e": -1.96, "images": {"charge_switched_uC_per_cm2": [0.0, 6.6, 12.8, 17.4, 20.7, 26.6, 46.3, 54.7, 56.1, 55.5, 53.6, 52.9, 53.1, 53.5, 53.3, 53.2, 53.1, 54.4, 57.3, 62.8, 70.5, 84.5, 94.4, 101.5, 108.8], "energy_meV_per_formula_unit": [0.0, 13.7, 23.5, 8.9, 24.3, 42.3, 26.1, 3.4, 30.4, 56.3, 60.6, 61.9, 63.5, 63.4, 59.9, 45.1, 24.3, 10.1, 7.1, 20.1, 38.0, 46.2, 16.0, 28.9, 17.0, 2.5], "largest_force_left_eV_per_A": 0.08}}, "top": {"r²SCAN+rVV10": {"a_b_c_A": [5.212, 4.978, 5.049], "angles_deg": [89.7, 85.6, 90.0], "volume_per_cation_site_A3": 32.65, "by_element": {"Ti": {"coordination": 4.6, "bond_A": 1.918, "bader_charge_e": 2.34}, "Hf": {"coordination": 6.4, "bond_A": 2.111, "bader_charge_e": 2.73}, "O": {"coordination": 3.1, "bond_A": 2.087, "bader_charge_e": -1.34}}, "mean_anion_shifts_from_fluorite_A": {"tetragonal_along_a": 0.326, "polar_along_c": 0.003, "antipolar_along_c": -0.038}, "mean_stress_in_the_plane_GPa": -4.5}, "gap_eV": {"r²SCAN+rVV10": 3.52, "HSE06": 4.8}}}, "with the layers changing roles": {"motion": "The spacer layers turn polar as the polar ones turn into spacers. Halfway is the Pbcn structure, or the tetragonal one where the antipolar shift vanishes.", "barrier_meV_per_formula_unit": {"r²SCAN+rVV10": 43.9, "PBEsol": 33.5, "LDA": 49.2, "HSE06": 24.5}, "HSE06_along_the_band": {"about": "The r²SCAN+rVV10 top is image 16, where the start is 0. HSE06 was run on each inner image whose r²SCAN+rVV10 energy over the start is positive and exceeds 80% of HSE06's at that top, and its highest counts as its top. Its own path wasn't relaxed.", "energy_by_image_meV_per_formula_unit": {"3": 13.9, "7": 9.8, "8": 20.4, "9": 23.1, "10": 12.7, "15": 12.9, "16": 24.5, "17": 21.4, "18": 10.7, "20": 8.8, "21": 14.5}}, "polarisation_uC_per_cm2": {"r²SCAN+rVV10": 53.9, "r²SCAN": 49.5, "PBEsol": 54.5, "LDA": 58.4}, "steepest_slope_as_a_field_there_and_back_MV_per_cm": {"r²SCAN+rVV10": [19.3, 20.7], "r²SCAN": [20.7, 20.8], "PBEsol": [21.6, 21.9], "LDA": [22.5, 22.8]}, "reversed_state's_energy_meV_per_formula_unit": {"r²SCAN+rVV10": -0.2, "r²SCAN": -0.7, "PBEsol": -0.2, "LDA": 0.3}, "antipolar_shift_near_halfway_A": {"r²SCAN+rVV10": 0.25, "r²SCAN": 0.25, "PBEsol": 0.25, "LDA": 0.24}, "r²SCAN+rVV10": {"anions'_mean_travel_against_the_cations_A": 0.559, "effective_charge_of_an_anion_over_that_travel_e": -1.96, "images": {"charge_switched_uC_per_cm2": [0.0, 4.1, 8.3, 12.4, 18.8, 22.3, 26.3, 31.1, 43.3, 49.2, 52.1, 55.1, 58.0, 63.1, 70.1, 75.4, 80.9, 85.3, 89.2, 93.5, 98.1, 102.8, 107.8], "energy_meV_per_formula_unit": [0.0, 6.4, 17.8, 23.3, 19.9, 12.3, 10.9, 23.1, 36.8, 41.8, 34.5, 15.7, 2.4, 5.3, 17.3, 34.7, 44.1, 38.8, 25.1, 14.0, 20.1, 24.8, 19.1, 7.0, -0.2], "largest_force_left_eV_per_A": 0.07}}, "top": {"r²SCAN+rVV10": {"a_b_c_A": [5.212, 4.978, 5.107], "angles_deg": [90.4, 83.7, 90.0], "volume_per_cation_site_A3": 32.93, "by_element": {"Ti": {"coordination": 5.7, "bond_A": 1.98, "bader_charge_e": 2.36}, "Hf": {"coordination": 6.4, "bond_A": 2.102, "bader_charge_e": 2.73}, "O": {"coordination": 3.2, "bond_A": 2.087, "bader_charge_e": -1.34}}, "mean_anion_shifts_from_fluorite_A": {"tetragonal_along_a": 0.388, "polar_along_c": -0.085, "antipolar_along_c": 0.244}, "mean_stress_in_the_plane_GPa": -6.9}, "gap_eV": {"r²SCAN+rVV10": 3.42, "HSE06": 4.72}}}, "across the cation planes": {"motion": "The threefold oxygens go on through a plane of cations, by the Pbcm structure. That moves charge the opposite way to the other two routes.", "barrier_meV_per_formula_unit": {"r²SCAN+rVV10": 138.2, "r²SCAN": 152.8, "PBEsol": 138.4, "LDA": 134.7, "HSE06": 163.6}, "polarisation_uC_per_cm2": {"r²SCAN+rVV10": 69.8, "r²SCAN": 72.8, "PBEsol": 69.2, "LDA": 67.7}, "steepest_slope_as_a_field_there_and_back_MV_per_cm": {"r²SCAN+rVV10": [15.5, 15.5], "PBEsol": [16.0, 15.9], "LDA": [16.8, 16.8]}, "reversed_state's_energy_meV_per_formula_unit": {"r²SCAN+rVV10": -0.1, "r²SCAN": 0.1, "PBEsol": -0.1, "LDA": 0.0}, "r²SCAN+rVV10": {"anions'_mean_travel_against_the_cations_A": 0.696, "effective_charge_of_an_anion_over_that_travel_e": -2.04, "images": {"charge_switched_uC_per_cm2": [0.0, 9.1, 20.9, 35.3, 52.1, 69.7, 87.4, 104.1, 118.6, 130.3, 139.6], "energy_meV_per_formula_unit": [0.0, 10.0, 42.7, 86.1, 123.1, 138.2, 122.9, 86.2, 42.7, 10.2, -0.1], "largest_force_left_eV_per_A": 0.04}}, "top": {"r²SCAN+rVV10": {"a_b_c_A": [5.212, 4.978, 4.919], "angles_deg": [90.1, 90.1, 90.0], "volume_per_cation_site_A3": 31.9, "by_element": {"Ti": {"coordination": 5.6, "bond_A": 1.978, "bader_charge_e": 2.34}, "Hf": {"coordination": 6.3, "bond_A": 2.121, "bader_charge_e": 2.72}, "O": {"coordination": 3.1, "bond_A": 2.088, "bader_charge_e": -1.34}}, "mean_anion_shifts_from_fluorite_A": {"tetragonal_along_a": 0.362, "polar_along_c": 0.614, "antipolar_along_c": 0.614}, "mean_stress_in_the_plane_GPa": 1.6}, "gap_eV": {"r²SCAN+rVV10": 3.43, "HSE06": 4.62}}}}, "easiest_uniform_route": {"r²SCAN+rVV10": "with the layers changing roles", "PBEsol": "with the layers changing roles", "LDA": "with the layers changing roles", "HSE06": "with the layers changing roles"}, "lowest_free_path_found": {"search": "PET-MAD relaxed 14 paths, towards 3 reversed states. The one that was kept, by its r²SCAN+rVV10 top, began as the route across the cation planes, taken by single rows of oxygen. It has 6 high summits in PET-MAD, of which r²SCAN+rVV10 refined 1.", "barrier_meV_per_formula_unit": {"r²SCAN+rVV10": 32.4, "PBEsol": 28.5, "LDA": 29.6}, "PET-MAD": {"deepest_well_on_the_way_under_both_polar_states_meV_per_formula_unit": 60}, "r²SCAN+rVV10": {"barrier_eV_per_cell": 1.04, "barrier_over_the_lowest_uniform_one": 0.74, "rows_of_oxygen_at_the_top": {"under a fifth of the way": 0, "on their way": 4, "over four fifths of the way": 4}}, "top": {"r²SCAN+rVV10": {"a_b_c_A": [5.212, 4.978, 5.03], "angles_deg": [92.4, 90.0, 90.0], "volume_per_cation_site_A3": 32.6, "by_element": {"Ti": {"coordination": 6.2, "bond_A": 2.03, "bader_charge_e": 2.35}, "Hf": {"coordination": 6.7, "bond_A": 2.126, "bader_charge_e": 2.73}, "O": {"coordination": 3.4, "bond_A": 2.109, "bader_charge_e": -1.34}}, "mean_anion_shifts_from_fluorite_A": {"tetragonal_along_a": 0.292, "polar_along_c": 0.848, "antipolar_along_c": 0.849}, "mean_stress_in_the_plane_GPa": 1.2}, "gap_eV": {"r²SCAN+rVV10": 3.34, "HSE06": 4.61}}}, "changes": {"from": "HfO2 with Ti on 12.5% of the cation sites, stress-free", "the barrier to uniform reversal by the tetragonal structure, in meV per formula unit": {"r²SCAN+rVV10": -5.1, "LDA": -4.6, "HSE06": -4.6, "methods_agree_on_the_sign": "yes among these, but there is no value in r²SCAN"}, "the barrier to uniform reversal with the layers changing roles, in meV per formula unit": {"r²SCAN+rVV10": -7.9, "PBEsol": -19.3, "HSE06": 13.5, "methods_agree_on_the_sign": "no among these, but there is no value in LDA"}, "the barrier to uniform reversal across the cation planes, in meV per formula unit": {"r²SCAN+rVV10": 3.4, "r²SCAN": 5.3, "PBEsol": 3.7, "LDA": 2.9, "HSE06": 2.9, "methods_agree_on_the_sign": "yes"}, "the barrier on the lowest free path found, in meV per formula unit": {"r²SCAN+rVV10": -10.9, "PBEsol": -16.0, "LDA": -18.1, "methods_agree_on_the_sign": "no", "note": "In the other case the free path's top may not be its true saddle. Its record lists a further doubt on this. The two paths lead to different reversed states, by different routes, which the methods can rank differently."}, "the polarisation that reverses by the tetragonal structure, in μC/cm²": {"r²SCAN+rVV10": -0.2, "r²SCAN": -0.5, "PBEsol": -0.2, "LDA": -0.1, "methods_agree_on_the_sign": "too close to tell"}, "the polarisation that reverses across the cation planes, in μC/cm²": {"r²SCAN+rVV10": 0.3, "r²SCAN": 0.4, "PBEsol": 0.2, "LDA": 0.1, "methods_agree_on_the_sign": "too close to tell"}}, "r²SCAN+rVV10_structure_at_the_top_with_the_layers_changing_roles": {"cell_A": [[10.424, 0.0, 0.0], [0.0, 9.955, 0.0], [1.116, -0.074, 10.153]], "fractional_positions": {"Ti": "0.0263 0.9826 0.0205; 0.2298 0.5215 0.2652; 0.5241 0.4844 0.5245; 0.4803 0.7269 0.7617", "Hf": "0.0123 0.9856 0.5378; 0.9862 0.2242 0.2527; 0.9811 0.2468 0.7724; 0.0176 0.4857 0.0390; 0.0198 0.4827 0.5213; 0.9807 0.7564 0.2769; 0.9866 0.7310 0.7594; 0.2277 0.0027 0.2730; 0.2360 0.0220 0.7611; 0.2652 0.2704 0.0420; 0.2710 0.2708 0.5281; 0.2288 0.5043 0.7722; 0.2730 0.7668 0.0261; 0.2640 0.7622 0.5352; 0.5210 0.9854 0.0251; 0.5099 0.9799 0.5408; 0.4879 0.2339 0.2631; 0.4768 0.2521 0.7733; 0.5148 0.4907 0.0372; 0.4816 0.7462 0.2728; 0.7256 0.9985 0.2770; 0.7339 0.0205 0.7598; 0.7648 0.2655 0.0335; 0.7684 0.2659 0.5254; 0.7373 0.5195 0.2610; 0.7287 0.5081 0.7652; 0.7742 0.7702 0.0299; 0.7595 0.7637 0.5387", "O": "0.1503 0.1146 0.1276; 0.0639 0.0959 0.3718; 0.1498 0.1180 0.6129; 0.0623 0.0978 0.8661; 0.1128 0.3675 0.1672; 0.1913 0.4030 0.4118; 0.1116 0.3671 0.6556; 0.1568 0.3699 0.9115; 0.1678 0.6060 0.1128; 0.0647 0.5975 0.3549; 0.1463 0.6171 0.6287; 0.0682 0.6046 0.8766; 0.1101 0.8657 0.1532; 0.1453 0.8603 0.4091; 0.1135 0.8701 0.6645; 0.1874 0.9035 0.9208; 0.4070 0.1435 0.1113; 0.3142 0.1513 0.3629; 0.3944 0.1317 0.6312; 0.3150 0.1532 0.8755; 0.3603 0.3937 0.1744; 0.4430 0.3558 0.4285; 0.3610 0.3849 0.6641; 0.4053 0.3834 0.9181; 0.4101 0.6464 0.1185; 0.3105 0.6452 0.3621; 0.4102 0.6324 0.6073; 0.3182 0.6530 0.8549; 0.3628 0.8904 0.1568; 0.3961 0.8792 0.4123; 0.3602 0.8761 0.6665; 0.4412 0.8493 0.9096; 0.6500 0.1176 0.1320; 0.5604 0.0956 0.3746; 0.6520 0.1086 0.6073; 0.5653 0.1061 0.8627; 0.6124 0.3715 0.1638; 0.6841 0.3998 0.4185; 0.6085 0.3655 0.6544; 0.6575 0.3785 0.9112; 0.6574 0.6171 0.1136; 0.5606 0.5968 0.3679; 0.6486 0.6092 0.6189; 0.5610 0.6078 0.8632; 0.6111 0.8658 0.1600; 0.6447 0.8620 0.4147; 0.6063 0.8605 0.6725; 0.6912 0.9040 0.9219; 0.9108 0.1279 0.0993; 0.8133 0.1480 0.3587; 0.8947 0.1314 0.6296; 0.8141 0.1551 0.8685; 0.8633 0.3773 0.1656; 0.9366 0.3478 0.4151; 0.8613 0.3834 0.6590; 0.9094 0.3794 0.9146; 0.9042 0.6348 0.1284; 0.8164 0.6531 0.3713; 0.9024 0.6341 0.6094; 0.8160 0.6515 0.8611; 0.8621 0.8845 0.1644; 0.8942 0.8867 0.4161; 0.8619 0.8781 0.6684; 0.9440 0.8584 0.9230"}}, "notes_on_the_results": {"doubts": ["In r²SCAN the band by the tetragonal structure falls into another phase, and has its top between two forms of that, so its top (54.1 meV per formula unit) isn't counted as this route's barrier.", "In PET-MAD the free path passes through a structure 60 meV per formula unit below both polar states. The barrier that is given counts from the start, and the climb out of that structure is larger."]}, "run_times": ["tighter r²SCAN+rVV10 relaxations of the phases in our DFT code, 7 runs (96 atoms): 63 to 169 s each on 8 vCPUs (AMD EPYC 9755, Intel Xeon).", "one route's r²SCAN+rVV10 relaxations and elastic bands in our DFT code, with starts and steps from PET-MAD, 4 runs (96 atoms): 696 to 3,529 s each on 8 vCPUs (AMD EPYC 9755).", "a search for paths with PET-MAD, and its r²SCAN+rVV10 saddles in our DFT code, 2 runs (96 atoms): 1,843 to 3,631 s each on 16 vCPUs (AMD EPYC 9755, Intel Xeon 6975P-C).", "r²SCAN+rVV10 single points in our DFT code, with a search for lower electronic states and Bader charges (96 atoms): 2,287 s on 8 vCPUs (AMD EPYC 9755).", "the phases, bands and saddle relaxed again in r²SCAN, in our DFT code, with steps from PET-MAD (96 atoms): 3,893 s on 8 vCPUs (AMD EPYC 9755).", "tighter r²SCAN relaxations of the phases in our DFT code (96 atoms): 365 s on 8 vCPUs (AMD EPYC 9755).", "r²SCAN single points in our DFT code, with a search for lower electronic states (96 atoms): 1,063 s on 8 vCPUs (AMD EPYC 9755).", "the phases, bands and saddle relaxed again in PBEsol, in our DFT code, with steps from PET-MAD (96 atoms): 2,618 s on 8 vCPUs (AMD EPYC 9755).", "tighter PBEsol relaxations of the phases in our DFT code (96 atoms): 398 s on 8 vCPUs (AMD EPYC 9755).", "PBEsol single points in our DFT code, with a search for lower electronic states (96 atoms): 343 s on 8 vCPUs (AMD EPYC 9755).", "the phases, bands and saddle relaxed again in LDA, in our DFT code, with steps from PET-MAD (96 atoms): 3,120 s on 8 vCPUs (AMD EPYC 9755).", "tighter LDA relaxations of the phases in our DFT code (96 atoms): 338 s on 8 vCPUs (AMD EPYC 9755).", "LDA single points in our DFT code, with a search for lower electronic states (96 atoms): 231 s on 8 vCPUs (AMD EPYC 9755).", "HSE06 single points in our DFT code, with a search for lower electronic states, 2 runs (96 atoms): 84 to 112 s each on one H100.", "r²SCAN+rVV10 single points in our DFT code, with a search for lower electronic states and Berry phases (96 atoms): 4,038 s on 8 vCPUs (AMD EPYC 9755).", "r²SCAN single points in our DFT code, with a search for lower electronic states and Berry phases (96 atoms): 4,245 s on 8 vCPUs (AMD EPYC 9755).", "PBEsol single points in our DFT code, with a search for lower electronic states and Berry phases (96 atoms): 1,365 s on 8 vCPUs (AMD EPYC 9755).", "LDA single points in our DFT code, with a search for lower electronic states and Berry phases (96 atoms): 1,295 s on 8 vCPUs (AMD EPYC 9755)."]}